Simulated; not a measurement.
{"formula": "Ca2Ta2O7", "space_group": "C2/m", "property": "Seebeck coefficient against doping and temperature", "of": {"carriers": "holes"}, "method": {"name": "Boltzmann equation at a constant relaxation time, on r²SCAN's bands with spin–orbit coupling", "program": "The DFT code and BoltzTraP2 26.3.1", "known_error": "In our only tests with gaps over 1 eV in r²SCAN, on three oxides and TiCoSb, whose gaps reach 2.2 eV, it fell short of all 14 measured coefficients, typically by a third."}, "notes": ["BoltzTraP2 interpolated the bands from 216 k-points that symmetry leaves distinct, and misses further points near the edges by about 2 meV.", "Each mass is that of one parabolic band with as many holes and the same conductivity or Seebeck coefficient.", "The values without an axis are for grains of all orientations side by side. In so low a symmetry the axes are the conductivity's principal ones, which are found anew at each doping and temperature.", "While one sign of carrier conducts, the coefficient depends on how the relaxation time changes with energy, and not on its length. The second set of values has scattering in proportion to the density of states, which in doped crystals missed measurements by more, nearly always falling short, and sometimes had the wrong sign.", "Doping only moves the Fermi level in the static crystal's bands, which is crude at 10²¹ per cm³. Phonon drag and polarons are left out, and whether the crystal can be so doped or so heated isn't calculated.", "The remaining notes are on the crystal's structure and ground state.", "In a wide-gap oxide of Ti, V, Nb, Ta, Mo or W, the gap in r²SCAN is typically 0 to 15% below the measured edge of absorption, by our tests."], "caution": "Some of these results are doubtful; see the notes after them.", "structure": {"cell": {"a": 6.709, "b": 9.698, "c": 5.514, "beta": 100.68}, "sites": [["Ca", "4g", 0, 0.3122, 0], ["Ta", "4i", 0.255, 0, 0.3906], ["O", "2c", 0, 0, 0.5], ["O", "4i", 0.4345, 0, 0.707], ["O", "8j", 0.2265, 0.1588, 0.2055]], "relaxed_in": "r²SCAN", "starting_structure": "a calculated one from the Alexandria database"}, "values": {"net_doping_per_cm3": [1e+18, 1e+19, 1e+20, 1e+21], "seebeck_coefficient_microvolt_per_K": {"300 K": [641, 444, 259, 132], "600 K": [790, 592, 396, 214], "900 K": [857, 658, 461, 268]}, "seebeck_coefficient_with_scattering_by_density_of_states_microvolt_per_K": {"300 K": [542, 345, 156, 4], "600 K": [676, 478, 281, 97], "900 K": [753, 554, 357, 165]}, "seebeck_coefficient_by_axis_microvolt_per_K": {"best conducting": {"300 K": [631, 434, 247, 119], "600 K": [776, 578, 381, 200], "900 K": [843, 644, 446, 254]}, "second": {"300 K": [638, 441, 256, 128], "600 K": [791, 593, 397, 216], "900 K": [860, 662, 464, 272]}, "third": {"300 K": [687, 490, 309, 170], "600 K": [827, 629, 432, 243], "900 K": [882, 683, 485, 290]}}, "conductivity_over_relaxation_time_1e18_per_ohm_m_s": {"300 K": [0.011, 0.11, 1.1, 7.6], "600 K": [0.0055, 0.055, 0.54, 4.6], "900 K": [0.0035, 0.035, 0.34, 3.2]}, "conductivity_over_relaxation_time_by_axis_1e18_per_ohm_m_s": {"best conducting": {"300 K": [0.02, 0.19, 1.8, 12], "600 K": [0.0085, 0.084, 0.82, 6.9], "900 K": [0.005, 0.05, 0.5, 4.5]}, "second": {"300 K": [0.01, 0.099, 0.93, 6.4], "600 K": [0.0047, 0.047, 0.46, 4.0], "900 K": [0.003, 0.03, 0.3, 2.8]}, "third": {"300 K": [0.0047, 0.047, 0.46, 4.5], "600 K": [0.0033, 0.033, 0.32, 3.0], "900 K": [0.0024, 0.024, 0.24, 2.3]}}, "fermi_level_below_the_valence_band_top_eV": {"300 K": [-0.12, -0.06, 0.0, 0.08], "600 K": [-0.34, -0.22, -0.1, 0.02], "900 K": [-0.59, -0.42, -0.24, -0.05]}, "conductivity_mass_in_electron_masses": {"300 K": [2.5, 2.5, 2.6, 3.7], "600 K": [5.1, 5.2, 5.3, 6.1], "900 K": [8.1, 8.1, 8.2, 8.8]}, "seebeck_mass_in_electron_masses": {"300 K": [3.1, 3.2, 3.4, 5.1], "600 K": [5.0, 5.0, 5.0, 5.4], "900 K": [5.6, 5.6, 5.6, 5.6]}, "highest_power_factor_over_relaxation_time_1e10_W_per_m_K2_s": {"300 K": 13, "600 K": 21, "900 K": 23}, "doping_at_that_power_factor_per_cm3": {"300 K": 1e+21, "600 K": 1e+21, "900 K": 1e+21}, "seebeck_coefficient_at_that_power_factor_microvolt_per_K": {"300 K": 132, "600 K": 214, "900 K": 268}, "gap_of_these_bands_eV": 5.09}, "ground_state": {"method": "r²SCAN", "program": "dft", "energy_above_hull_meV_per_atom": 58, "magnetic_order": "none"}, "notes_on_the_results": {"notes": ["The bands have a gap of 5.09 eV, against a gap of 5.14 eV without spin–orbit coupling.", "Within 0.3 eV of their top, the valence bands have maxima at the zone-boundary point k = (0, 1, 0.5) (one valley), at a point near k = (0.36, 0, 0.18) (2 valleys, 0.08 eV lower), at the zone-boundary point k = (0, 1, 0) (one valley, 0.12 eV lower), at a point near k = (0.33, 0.22, 0.32) (2 valleys, 0.17 eV lower) and further off at other points. Here k is in the reciprocal axes of the conventional cell. Valleys with a barrier of under 15 meV between them count as one.", "The highest power factor is sought among the dopings of 10¹⁷ to 10²¹ per cm³ that give the coefficient the carriers' own sign, and leave the Fermi level within 0.5 eV of the gap. At 300, 600 and 900 K it is still rising at one of those limits.", "The remaining notes are on the crystal's structure and ground state.", "The crystal lies 58 meV per atom above another structure of this formula, one built by analogy with a form of Ca₂Nb₂O₇, in space group P2_1.", "Another structure of this formula, a measured one (COD 1001177) in space group Fd-3m, lies 42 meV per atom below the crystal."]}, "run_times": {"this_property": ["r²SCAN+SOC single point with band energies, 2 runs (11 atoms, 60 k-points): 19 s (bands at 74 k-points) and 33 s (bands at 182 k-points) on 16 vCPUs (AMD EPYC).", "BoltzTraP2, band interpolation and Boltzmann transport (11 atoms, 12 bands, 216 irreducible k-points): 7 s on 4 vCPUs (AMD EPYC).", "BoltzTraP2, band interpolation and search for valleys (11 atoms, 12 bands, 216 irreducible k-points): 3 s on 4 vCPUs (AMD EPYC).", "Together these used 15 vCPU-minutes."]}}